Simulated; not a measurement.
{"series": "Exchange of hydroxide, oxide or water for H₄SiO₄, to give M(IV) with 2 × silicate, at a net charge of −1", "what_changes": "the element M", "about": "These values are gathered from the members' own records, and the series may have further members that aren't given here. A pair of members is compared in the methods that have both. The methods disagree on it if two put it in opposite orders, each by more than any stated margin, and it's otherwise too close to tell if one is within that margin. Signs are counted likewise. A percentage is null where the mean size is within the margin. Agreement between methods doesn't show that they're right.", "quantities": [{"quantity": "log₁₀ K of exchange, with 12 outer waters", "methods_and_checks": ["Single points in def2-TZVPD and SMD water, with any CCSD(T) in a local approximation (DLPNO) and near its basis limit, on B3LYP-D4's structures and vibrations of the lowest forms that a learned potential proposed, at 25 °C. Any CCSD(T) has ωB97M-V's outer waters. All methods share their arrangements, which scatter by about 6 kJ/mol a solute, so small differences between members may be chance. We found too few measured constants of this sort to check it. As a rough guide, this is the check of our binding constants. Against 553 binding constants that were measured, or follow from measured constants, ωB97M-V's values with 12 outer waters were 2.5 powers of ten off on average (50% of their mean size), with a mean error of +1.8."], "members": [{"member": "Si", "note": "[Si(H₂SiO₄)(OH)₃]⁻ + H₄SiO₄ ⇌ [Si(H₂SiO₄)(H₃SiO₄)(OH)₂]⁻ + H₂O.", "ωB97M-V": 3.9, "PBE0-D3(BJ)": 3.7, "r²SCAN-D4": 2.9, "CCSD(T)": 4.1}, {"member": "Ge", "note": "[Ge(H₃SiO₄)(OH)₄]⁻ + H₄SiO₄ ⇌ [Ge(H₃SiO₄)₂(OH)₃(H₂O)]⁻.", "ωB97M-V": 0.7, "PBE0-D3(BJ)": -0.2, "r²SCAN-D4": 0.9}], "agreement": {"margin": 0.5, "all methods": {"on_each_member's_sign": {"agree": 1, "disagree": 0, "too_close_to_tell": 1}, "on_each_pair's_order": {"agree": 1, "disagree": 0}}, "PBE0-D3(BJ) against ωB97M-V": {"on_each_member's_sign": {"agree": 1, "disagree": 0, "too_close_to_tell": 1}, "on_each_pair's_order": {"agree": 1, "disagree": 0}, "mean_difference": -0.55, "mean_absolute_difference_as_percent_of_the_mean_size": 23.9, "mean_absolute_difference_in_changes_between_members_as_percent_of_their_mean_size": 21.9}, "r²SCAN-D4 against ωB97M-V": {"on_each_member's_sign": {"agree": 2, "disagree": 0}, "on_each_pair's_order": {"agree": 1, "disagree": 0}, "mean_difference": -0.4, "mean_absolute_difference_as_percent_of_the_mean_size": 26.1, "mean_absolute_difference_in_changes_between_members_as_percent_of_their_mean_size": 37.5}}}, {"quantity": "log₁₀ K of exchange, with no outer waters", "methods_and_checks": ["Single points in def2-TZVPD and SMD water, with any CCSD(T) in a local approximation (DLPNO) and near its basis limit, on B3LYP-D4's structures and vibrations of the lowest forms that a learned potential proposed, at 25 °C. Each species' form was chosen by ωB97M-V, allowing for outer waters, and so needn't be its lowest without them, or in another method. We found too few measured constants of this sort to check it. As a rough guide, this is the check of our binding constants. Against 553 binding constants that were measured, or follow from measured constants, ωB97M-V's values with no outer waters were 9.3 powers of ten off on average (185% of their mean size), with a mean error of +9.3."], "members": [{"member": "Si", "note": "[Si(H₂SiO₄)(OH)₃]⁻ + H₄SiO₄ ⇌ [Si(H₂SiO₄)(H₃SiO₄)(OH)₂]⁻ + H₂O.", "ωB97M-V": 4.4, "PBE0-D3(BJ)": 5.0, "r²SCAN-D4": 5.0, "LC-ωPBE-D3(BJ)": 5.0, "CCSD(T)": 4.5}, {"member": "Ge", "note": "[Ge(H₃SiO₄)(OH)₄]⁻ + H₄SiO₄ ⇌ [Ge(H₃SiO₄)₂(OH)₃]⁻ + H₂O.", "ωB97M-V": 0.8, "PBE0-D3(BJ)": 1.2, "r²SCAN-D4": 0.9, "LC-ωPBE-D3(BJ)": 1.4, "CCSD(T)": 0.5}], "agreement": {"margin": 0.5, "all methods": {"on_each_member's_sign": {"agree": 1, "disagree": 0, "too_close_to_tell": 1}, "on_each_pair's_order": {"agree": 1, "disagree": 0}}, "PBE0-D3(BJ) against ωB97M-V": {"on_each_member's_sign": {"agree": 2, "disagree": 0}, "on_each_pair's_order": {"agree": 1, "disagree": 0}, "mean_difference": 0.5, "mean_absolute_difference_as_percent_of_the_mean_size": 19.2, "mean_absolute_difference_in_changes_between_members_as_percent_of_their_mean_size": 5.6}, "r²SCAN-D4 against ωB97M-V": {"on_each_member's_sign": {"agree": 2, "disagree": 0}, "on_each_pair's_order": {"agree": 1, "disagree": 0}, "mean_difference": 0.35, "mean_absolute_difference_as_percent_of_the_mean_size": 13.5, "mean_absolute_difference_in_changes_between_members_as_percent_of_their_mean_size": 13.9}, "LC-ωPBE-D3(BJ) against ωB97M-V": {"on_each_member's_sign": {"agree": 2, "disagree": 0}, "on_each_pair's_order": {"agree": 1, "disagree": 0}, "mean_difference": 0.6, "mean_absolute_difference_as_percent_of_the_mean_size": 23.1, "mean_absolute_difference_in_changes_between_members_as_percent_of_their_mean_size": 0.0}, "CCSD(T) against ωB97M-V": {"on_each_member's_sign": {"agree": 1, "disagree": 0, "too_close_to_tell": 1}, "on_each_pair's_order": {"agree": 1, "disagree": 0}, "mean_difference": -0.1, "mean_absolute_difference_as_percent_of_the_mean_size": 7.7, "mean_absolute_difference_in_changes_between_members_as_percent_of_their_mean_size": 11.1}}}, {"quantity": "the product's shortest bond from the centre to that ligand, in Å", "methods_and_checks": ["B3LYP-D4 in C-PCM water, with no outer waters. Each species' form was chosen by ωB97M-V, allowing for outer waters, and so needn't be its lowest without them, or in another method."], "members": [{"member": "Si", "note": "In [Si(H₂SiO₄)(H₃SiO₄)(OH)₂]⁻.", "B3LYP-D4": 1.617}, {"member": "Ge", "note": "In [Ge(H₃SiO₄)₂(OH)₃]⁻.", "B3LYP-D4": 1.818}]}]}